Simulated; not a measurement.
{"formula": "Sr3Cu4Sb4", "space_group": "Immm", "property": "relaxed structure and formation energy", "method": {"name": "r²SCAN", "program": "dft", "known_error": "On compounds other than oxides and halides in our tests, it missed measured formation enthalpies by 0.06 eV per atom and volumes by 1.6% on average. Its competing phases and elements may have used any of our builds. Put on one zero, their energies agreed within 0.13 meV per atom in nine of ten, but about one magnetic run in fifty ended in another state."}, "notes": ["A learned potential took the relaxation's first steps, and DFT finished it. No distortion of lower symmetry was looked for, except any that an order of spins or orbitals brings, so the crystal may be unstable against one.", "The values with spin–orbit coupling rest on a further run, with no atom moved. All the others leave it out.", "The hull is built from a list of measured and predicted phases of these elements, in the same method. Most of those were relaxed by a learned potential and then loosely by DFT, which in a few left the potential's cell as it was.", "In our tests the cohesive energies of 22 transition metals missed by 0.4 eV per atom on average, and a compound carries its elements' errors in proportion.", "The states at the Fermi level are averaged over about 0.1 eV.", "A label such as Sr1 counts that element's sites, in the structure's order.", "The formation energy is relative to fcc Sr (ferromagnetic in r²SCAN, unlike the real metal; the moments lower that metal by about 8 meV per Sr atom), fcc Cu and rhombohedral Sb.", "Our list of phases has no other structure of this formula, so none was compared."], "structure": {"cell": {"a": 4.749, "b": 7.089, "c": 15.228}, "sites": [["Sr", "2a", 0, 0, 0], ["Sr", "4j", 0.5, 0, 0.3676], ["Cu", "8l", 0, 0.3224, 0.3331], ["Sb", "4h", 0, 0.2027, 0.5], ["Sb", "4i", 0, 0, 0.2195]], "relaxed_in": "r²SCAN", "before_relaxation": {"source": "a calculated one from the Open Quantum Materials Database", "space_group": "Immm", "cell": {"a": 4.76, "b": 7.099, "c": 15.239}, "sites": [["Sr", "2a", 0, 0, 0], ["Sr", "4j", 0.5, 0, 0.3683], ["Cu", "8l", 0, 0.3188, 0.3313], ["Sb", "4h", 0, 0.2035, 0.5], ["Sb", "4i", 0, 0, 0.2193]]}}, "values": {"formation_energy_eV_per_atom": -0.617, "energy_above_hull_meV_per_atom": 67, "cohesive_energy_eV_per_atom": 3.45, "band_gap_eV": 0.0, "states_at_fermi_level_per_eV_per_atom": 0.14, "unenhanced_sommerfeld_coefficient_mJ_per_K2_per_mol_of_atoms": 0.34, "density_g_per_cm3": 6.51, "volume_Å3_per_atom": 23.3, "magnetic_order": "none", "formation_energy_with_spin_orbit_eV_per_atom": -0.617, "band_gap_with_spin_orbit_eV": 0.0, "states_at_fermi_level_with_spin_orbit_per_eV_per_atom": 0.14, "dimensions_of_bonding": 3, "is_polar": false, "nearest_neighbours_Å": {"Cu–Cu": 2.52, "Cu–Sb": 2.68, "Sr–Sb": 3.17}, "neighbours": {"Sr1": "6 Sb (4 at 3.17 and 2 at 3.34 Å), 8 Cu at 3.70 Å and 4 Sr at 4.08 Å", "Sr2": "8 Sb (2 at 3.27, 4 at 3.43 and 2 at 3.78 Å), 6 Cu (2 at 3.30 and 4 at 3.34 Å) and 3 Sr (1 at 4.03 and 2 at 4.08 Å)", "Cu": "1 Cu at 2.52 Å, 4 Sb (1 at 2.68, 2 at 2.80 and 1 at 2.87 Å) and 5 Sr (1 at 3.30, 2 at 3.34 and 2 at 3.70 Å) [2 more Cu at 3.62 Å]", "Sb1": "2 Cu at 2.68 Å, 1 Sb at 2.87 Å and 6 Sr (2 at 3.17 and 4 at 3.43 Å)", "Sb2": "6 Cu (4 at 2.80 and 2 at 2.87 Å) and 5 Sr (2 at 3.27, 1 at 3.34 and 2 at 3.78 Å)"}, "lowest_mixture_of_other_formulas": [{"formula": "SrCuSb", "space_group": "P6_3/mmc", "share_of_atoms": 0.545, "formation_energy_eV_per_atom": -0.835, "structure_is_from": "the Materials Project"}, {"formula": "SrCu2Sb2", "space_group": "P4/nmm", "share_of_atoms": 0.455, "formation_energy_eV_per_atom": -0.503, "structure_is_from": "the Materials Project"}], "energy_above_that_mixture_meV_per_atom": 67}, "notes_on_the_results": {"notes": ["No lower state came from starting with parallel spins.", "Its electrons could fill whole bands, but these overlap the next by at least 0.92 eV."]}, "run_times": {"relaxation_and_ground_state": ["The learned potential PET-MAD, first guess at the structure, which DFT may not use (11 atoms): 15 s on 4 vCPUs (AMD EPYC).", "r²SCAN single point, 4 runs (11 atoms): from 11 s (48 k-points, spin-polarised) to 30 s (135 k-points, spin-polarised, light settings) on 4 vCPUs, summing to 74 s.", "r²SCAN single point (11 atoms, 432 k-points): 6 s on 16 vCPUs (AMD EPYC).", "r²SCAN relaxation (11 atoms, 160 k-points, 4 steps): 15 s on 16 vCPUs (Intel Xeon).", "r²SCAN single point with band energies (11 atoms, 200 k-points, bands at 175 k-points): 10 s on 16 vCPUs (AMD EPYC).", "r²SCAN single point with density of states (11 atoms, 72 k-points, 576-point k-mesh for the density of states): 17 s on 16 vCPUs (Intel Xeon).", "r²SCAN+SOC single point with density of states (11 atoms, 72 k-points, 576-point k-mesh for the density of states): 52 s on 16 vCPUs (Intel Xeon).", "Together these used 33 vCPU-minutes."]}}